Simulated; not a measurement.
{"formula": "Sc4HfZn5", "space_group": "P4/mmm", "property": "electric field gradients and quadrupole couplings", "method": {"name": "r²SCAN", "program": "dft", "known_error": "In our tests on 74 crystals, 83 quadrupole couplings of various elements lay typically 10% from the measured ones, and within 25% four times in five, though small ones can be far off."}, "notes": ["The gradients are for atoms at rest. Vzz is the tensor's principal value of largest size. A coupling is the size of eQVzz/h, for the isotope's tabulated quadrupole moment Q (Stone, IAEA, INDC(NDS)-0833, 2021). A site's number counts its element's sites in the structure's order.", "Spin–orbit coupling is left out, which can move the gradients at and beside Hf. In our tests it moved some heavy elements' by next to nothing, and Bi's in Bi₂Se₃ by over half."], "caution": "Some of these results are doubtful; see the notes after them.", "structure": {"cell": {"a": 3.312, "c": 16.667}, "sites": [["Sc", "2g", 0, 0, 0.1982], ["Sc", "2g", 0, 0, 0.3994], ["Hf", "1a", 0, 0, 0], ["Zn", "1d", 0.5, 0.5, 0.5], ["Zn", "2h", 0.5, 0.5, 0.0981], ["Zn", "2h", 0.5, 0.5, 0.2979]], "relaxed_in": "r²SCAN", "starting_structure": "a calculated one from the Alexandria database"}, "values": {"sites": {"Sc1": {"Vzz_1e21_V_per_m2": -0.74, "asymmetry": 0.0, "Vzz_axis": "along c", "isotope": "45Sc", "quadrupole_coupling_size_MHz": 3.95, "highest_NQR_line_MHz": 0.846}, "Sc2": {"Vzz_1e21_V_per_m2": -0.12, "asymmetry": 0.0, "Vzz_axis": "along c", "isotope": "45Sc", "quadrupole_coupling_size_MHz": 0.634, "highest_NQR_line_MHz": 0.136}, "Hf": {"Vzz_1e21_V_per_m2": 6.25, "asymmetry": 0.0, "isotope": "177Hf", "quadrupole_coupling_size_MHz": 509, "highest_NQR_line_MHz": 109}, "Zn1": {"Vzz_1e21_V_per_m2": -0.06, "asymmetry": 0.0, "isotope": "67Zn", "quadrupole_coupling_size_MHz": 0.163, "highest_NQR_line_MHz": 0.049}, "Zn2": {"Vzz_1e21_V_per_m2": 0.34, "asymmetry": 0.0, "isotope": "67Zn", "quadrupole_coupling_size_MHz": 0.989, "highest_NQR_line_MHz": 0.297}, "Zn3": {"Vzz_1e21_V_per_m2": -0.45, "asymmetry": 0.0, "isotope": "67Zn", "quadrupole_coupling_size_MHz": 1.33, "highest_NQR_line_MHz": 0.4}}}, "ground_state": {"method": "r²SCAN", "program": "dft", "energy_above_hull_meV_per_atom": 10, "magnetic_order": "none"}, "notes_on_the_results": {"notes": ["At Sc2, a coarser mesh of k-points changes the gradient by 5%.", "At Hf, Zn1, Zn2 and Zn3, a coarser mesh of k-points may change the gradient by up to a quarter, or by 0.04 × 10²¹ V/m² where it is small."]}, "run_times": {"this_property": ["r²SCAN single point with electric field gradients (10 atoms, 2,166 k-points): 15 s on 16 vCPUs (AMD EPYC).", "r²SCAN single point with electric field gradients (10 atoms, 1,024 k-points): 40 s on 4 vCPUs (AMD EPYC).", "Together these used 6.7 vCPU-minutes."]}}